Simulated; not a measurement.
{"formula": "Ni5IrSe12", "space_group": "C2/m", "property": "plasma frequency and Fermi velocity", "method": {"name": "r²SCAN+rVV10", "program": "The DFT code and BoltzTraP2 26.3.1", "known_error": "In our tests on 28 metals, its plasma frequencies missed the measured ones by 13% in the median and were mostly too high, most of all in the magnets Fe and FeSn, at 1.7 and 2.6 times the measured."}, "notes": ["BoltzTraP2 interpolated the bands from 1291 irreducible k-points. The sums over the Fermi surface are at 300 K, without spin–orbit coupling. The plasma frequency is Drude's, unscreened. All electrons are taken to have one mean free path λ, which isn't calculated. Correlations that make electrons heavier are left out."], "values": {"plasma_frequency_eV": 1.94, "rms_fermi_velocity_1e5_m_per_s": 3.89, "resistivity_times_mean_free_path_1e-16_ohm_m2": 55.5, "lowest_plasma_frequency_eV": 1.68, "highest_plasma_frequency_eV": 2.07, "resistivity_times_mean_free_path_along_best_axis_1e-16_ohm_m2": 50.5, "resistivity_times_mean_free_path_along_worst_axis_1e-16_ohm_m2": 67.4}, "structure": {"cell": {"a": 6.164, "b": 10.67, "c": 10.66, "beta": 101.12}, "sites": [["Ni", "2a", 0, 0, 0], ["Ni", "4g", 0, 0.3331, 0], ["Ni", "4h", 0, 0.1667, 0.5], ["Ir", "2d", 0, 0.5, 0.5], ["Se", "4i", 0.1145, 0, 0.3811], ["Se", "4i", 0.2957, 0, 0.8847], ["Se", "8j", 0.206, 0.1662, 0.1164], ["Se", "8j", 0.1334, 0.327, 0.3811]], "relaxed_in": "r²SCAN+rVV10", "starting_structure": "a calculated one from the Alexandria database"}, "ground_state": {"method": "r²SCAN+rVV10", "program": "dft", "energy_above_hull_meV_per_atom": 18, "magnetic_order": "none"}, "notes_on_the_results": {"notes": ["The plasma frequency is 2.07 eV along a, 2.04 along b and 1.68 normal to the ab plane, with a root mean square of 1.94. On their own k-mesh, these sums have 0.18 states per eV and atom at the Fermi level.", "The resistivity times λ is 50.5 × 10⁻¹⁶ Ω m² along a, 51.5 along b and 67.4 normal to the ab plane, with a harmonic mean of 55.5."]}, "run_times": {"this_property": ["r²SCAN+rVV10 single point with band energies, 8 runs (18 atoms, 135 k-points): from 43 s to 1.9 min (both of those: bands at 320 k-points) on 16 vCPUs, summing to 8.1 min.", "BoltzTraP2, band interpolation and Boltzmann transport, 4 runs (18 atoms): from 3 s (9 bands, 76 irreducible k-points) to 10 s (10 bands, 1,291 irreducible k-points) on 4 vCPUs (Intel Xeon), summing to 19 s.", "Together these used 2.2 vCPU-hours."]}}